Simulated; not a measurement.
{"formula": "Sc4Mo2Si3C3", "space_group": "C2/c", "property": "electric field gradients and quadrupole couplings", "method": {"name": "r²SCAN", "program": "dft", "known_error": "In our tests on 74 crystals, 83 quadrupole couplings of various elements lay typically 10% from the measured ones, and within 25% four times in five, though small ones can be far off."}, "notes": ["The gradients are for atoms at rest. Vzz is the tensor's principal value of largest size. A coupling is the size of eQVzz/h, for the isotope's tabulated quadrupole moment Q (Stone, IAEA, INDC(NDS)-0833, 2021). A site's number counts its element's sites in the structure's order."], "caution": "Some of these results are doubtful; see the notes after them.", "structure": {"cell": {"a": 9.613, "b": 5.595, "c": 13.434, "beta": 103.82}, "sites": [["Sc", "8f", 0.1157, 0.0764, 0.0996], ["Sc", "8f", 0.2134, 0.0889, 0.4], ["Mo", "8f", 0.0622, 0.412, 0.9198], ["Si", "4e", 0, 0.8399, 0.25], ["Si", "8f", 0.1304, 0.4568, 0.249], ["C", "4c", 0.25, 0.25, 0], ["C", "8f", 0.0797, 0.2603, 0.4997]], "relaxed_in": "r²SCAN", "starting_structure": "a calculated one from the Open Quantum Materials Database"}, "values": {"sites": {"Sc1": {"Vzz_1e21_V_per_m2": 1.15, "asymmetry": 0.3, "Vzz_axis": "towards a neighbouring C", "isotope": "45Sc", "quadrupole_coupling_size_MHz": 6.1, "highest_NQR_line_MHz": 1.3}, "Sc2": {"Vzz_1e21_V_per_m2": 0.71, "asymmetry": 0.33, "Vzz_axis": "at 18° to its shortest bond (to C)", "isotope": "45Sc", "quadrupole_coupling_size_MHz": 3.77, "highest_NQR_line_MHz": 0.799}, "Mo": {"Vzz_1e21_V_per_m2": 1.99, "asymmetry": 0.33, "isotope": "95Mo", "quadrupole_coupling_size_MHz": 1.06, "highest_NQR_line_MHz": 0.312}, "Si1": {"Vzz_1e21_V_per_m2": -5.76, "asymmetry": 0.49}, "Si2": {"Vzz_1e21_V_per_m2": -6.07, "asymmetry": 0.32}, "C1": {"Vzz_1e21_V_per_m2": -1.07, "asymmetry": 0.63}, "C2": {"Vzz_1e21_V_per_m2": 0.64, "asymmetry": 0.93}}}, "ground_state": {"method": "r²SCAN", "program": "dft", "energy_above_hull_meV_per_atom": 11, "magnetic_order": "none"}, "notes_on_the_results": {"notes": ["At Mo, Si1, Si2, C1 and C2, a coarser mesh of k-points may change the gradient by up to a quarter, or by 0.04 × 10²¹ V/m² where it is small.", "Where the asymmetry is near 1, Vzz's sign and axis say little."]}, "run_times": {"this_property": ["r²SCAN single point with electric field gradients, 2 runs (24 atoms): 16 s (300 k-points) and 31 s (576 k-points) on 16 vCPUs (AMD EPYC)."]}}